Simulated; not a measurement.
{"formula": "La3Ni2O6", "space_group": "I4/mmm", "property": "magnetic ground state among collinear orders", "method": {"name": "r²SCAN+U (U = 2.4 eV on Ni)", "program": "dft", "known_error": "On oxides and halides with a U in our tests, it told rightly whether a magnet has a net moment or is an antiferromagnet in 158 of 184, missed measured ordered moments by 0.3 μB on average, and gave an order to 10 of 11 that really have none."}, "notes": ["The moments are spins alone, and a site's is that within a sphere whose radius is about 0.4 of its atom's shortest bond.", "In our tests on oxides, the gap in r²SCAN with a U missed measured ones by 0.5 eV on average, and was about as often too wide as too narrow."], "caution": "Some of these results are doubtful; see the notes after them.", "values": {"magnetic_order": "antiferromagnetic", "kind_of_order_is_decided_in_this_method": true, "net_moment_μB_per_formula_unit": 0.0, "site_moments_μB": {"Ni": [1.39, -1.39]}, "list_of_orders": [{"order": "the ground state's order (spins opposed in none of the Ni–Ni pairs at 2.72 Å, all at 4.04 Å and half at 7.35 Å)", "energy_meV_per_magnetic_atom": -62}, {"order": "spins opposed in none of the Ni–Ni pairs at 2.72 Å, half at 4.04 Å and half at 7.35 Å", "energy_meV_per_magnetic_atom": -40}, {"order": "parallel spins", "energy_meV_per_magnetic_atom": 0}, {"order": "spins opposed in none of the Ni–Ni pairs at 2.72 Å, none at 4.04 Å and all at 7.35 Å", "energy_meV_per_magnetic_atom": 0.1}]}, "structure": {"cell": {"a": 4.036, "c": 18.999}, "sites": [["La", "2a", 0, 0, 0], ["La", "4e", 0, 0, 0.1834], ["Ni", "4e", 0, 0, 0.4274], ["O", "4d", 0, 0.5, 0.25], ["O", "8g", 0, 0.5, 0.0829]], "relaxed_in": "r²SCAN+U (U = 2.4 eV on Ni)", "starting_structure": "a measured one from the Crystallography Open Database"}, "measured": ["Measurements find no magnetic order, down to 5 K, by nuclear magnetic resonance (quoted by Bernal et al., arXiv:1903.11706, 2019)."], "ground_state": {"method": "r²SCAN+U", "program": "dft", "energy_above_hull_meV_per_atom": 91}, "notes_on_the_results": {"notes": ["By their coarse meshes of k-points, the list's energies can be several meV off.", "The lowest calculated mixture of competing phases rests on the fitted energy of Ni, with which that metal's compounds are usually off by 0.1 eV for each of its atoms, and seldom by over 0.3. Alloys and other metal-rich compounds of Ni are left out in r²SCAN+U, and one of them might lower the mixture.", "Spins are parallel out to 2.76 Å, and opposed in all of the Ni–Ni pairs at 4.04 Å and in all at 4.89 Å. The spins form alternating (110) layers, 2.9 Å apart. The pairs that O bridges at over 140° are Ni–O–Ni at 4.04 Å (169°), all opposed.", "This is the lowest state found from nine collinear starts. The list's distances and energies, per Ni, are from rougher runs with fewer k-points, on the structure relaxed from parallel spins. With the two compared states relaxed and with the full k-points, this state lies 63 meV per Ni below parallel spins. The list leaves out further states.", "The electrons with a U may settle in several states, and this is the lowest that a search found in this cell."]}}